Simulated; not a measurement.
{"formula": "Ca2AuGa7", "space_group": "P-4m2", "property": "relaxed structure and formation energy", "method": {"name": "r²SCAN", "program": "dft", "known_error": "On alloys and other crystals with few anions or none in our tests, it missed measured formation enthalpies by 0.05 eV per atom and volumes by 1.5% on average. Its competing phases and elements may have used any of our builds. Put on one zero, their energies agreed within 0.13 meV per atom in nine of ten, but about one magnetic run in fifty ended in another state."}, "notes": ["A learned potential took the relaxation's first steps, and DFT finished it. No distortion of lower symmetry was looked for, except any that an order of spins or orbitals brings, so the crystal may be unstable against one.", "The values with spin–orbit coupling rest on a further run, with no atom moved. All the others leave it out.", "The hull is built from a list of measured and predicted phases of these elements, in the same method. Most of those were relaxed by a learned potential and then loosely by DFT, which in a few left the potential's cell as it was.", "In our tests the cohesive energies of 22 transition metals missed by 0.4 eV per atom on average, and a compound carries its elements' errors in proportion.", "The states at the Fermi level are averaged over about 0.1 eV.", "A label such as Ga1 counts that element's sites, in the structure's order.", "The formation energy is relative to fcc Ca, fcc Au and α-Ga."], "values": {"formation_energy_eV_per_atom": -0.474, "energy_above_hull_meV_per_atom": 24, "cohesive_energy_eV_per_atom": 3.22, "band_gap_eV": 0.0, "states_at_fermi_level_per_eV_per_atom": 0.21, "unenhanced_sommerfeld_coefficient_mJ_per_K2_per_mol_of_atoms": 0.49, "density_g_per_cm3": 6.44, "volume_Å3_per_atom": 19.73, "magnetic_order": "none", "formation_energy_with_spin_orbit_eV_per_atom": -0.479, "band_gap_with_spin_orbit_eV": 0.0, "states_at_fermi_level_with_spin_orbit_per_eV_per_atom": 0.21, "dimensions_of_bonding": 3, "is_polar": false, "nearest_neighbours_Å": {"Ga–Ga": 2.46, "Au–Ga": 2.6, "Ca–Ga": 3.23}, "neighbours": {"Ca": "14 Ga at 3.23 to 3.49 Å and 2 Au at 3.42 Å", "Au": "8 Ga (4 at 2.60 and 4 at 3.01 Å) and 4 Ca at 3.42 Å [distorted cuboctahedron]", "Ga1": "4 Ga at 2.60 Å, 4 Au at 3.01 Å and 4 Ca at 3.42 Å [distorted cuboctahedron]", "Ga2 and Ga3": "8 Ga (4 at 2.60 and 4 at 3.01 Å) and 4 Ca at 3.49 Å [distorted cuboctahedron]", "Ga4": "5 Ga (1 at 2.46 and 4 at 2.60 Å) and 4 Ca at 3.27 Å", "Ga5": "3 Ga (1 at 2.46 and 2 at 2.60 Å), 2 Au at 2.60 Å and 4 Ca at 3.23 Å"}, "lowest_mixture_of_other_formulas": [{"formula": "CaGa4", "space_group": "I4/mmm", "share_of_atoms": 0.5, "formation_energy_eV_per_atom": -0.422, "structure_is_from": "the Materials Project"}, {"formula": "CaAuGa3", "space_group": "Cmcm", "share_of_atoms": 0.5, "formation_energy_eV_per_atom": -0.56, "structure_is_by_analogy": true}], "energy_above_that_mixture_meV_per_atom": 17}, "structure": {"cell": {"a": 4.258, "c": 10.882}, "sites": [["Ca", "2g", 0, 0.5, 0.2455], ["Au", "1a", 0, 0, 0], ["Ga", "1b", 0.5, 0.5, 0], ["Ga", "1c", 0.5, 0.5, 0.5], ["Ga", "1d", 0, 0, 0.5], ["Ga", "2g", 0, 0.5, 0.6364], ["Ga", "2g", 0, 0.5, 0.8625]], "relaxed_in": "r²SCAN", "before_relaxation": {"source": "a calculated one from the Alexandria database", "space_group": "P-4m2", "cell": {"a": 4.331, "c": 10.916}, "sites": [["Ca", "2g", 0, 0.5, 0.247], ["Au", "1a", 0, 0, 0], ["Ga", "1b", 0.5, 0.5, 0], ["Ga", "1c", 0.5, 0.5, 0.5], ["Ga", "1d", 0, 0, 0.5], ["Ga", "2g", 0, 0.5, 0.636], ["Ga", "2g", 0, 0.5, 0.8628]]}}, "notes_on_the_results": {"notes": ["The crystal lies 24 meV per atom above another structure of this formula, one from the Materials Project in space group P4mm. That structure has a formation energy of −0.498 eV per atom and 19.7 Å³ per atom, and is listed with 10 atoms in its primitive cell. On its own mesh of k-points, that structure's gap is zero in r²SCAN.", "The relaxed crystal is itself among the listed phases, one built by analogy with a form of Ca₂AgGa₇.", "No moments survive from a start with parallel spins."]}, "run_times": {"relaxation_and_ground_state": ["The learned potential PET-MAD, first guess at the structure, which DFT may not use (10 atoms): 9 s on 4 vCPUs (Intel Xeon).", "r²SCAN single point, 4 runs (10 atoms): from 10 s (192 k-points, light settings) to 25 s (432 k-points) on 4 vCPUs, summing to 67 s.", "r²SCAN relaxation (10 atoms, 196 k-points, 5 steps): 10 s on 16 vCPUs (AMD EPYC).", "r²SCAN single point with band energies (10 atoms, 256 k-points, bands at 130 k-points): 17 s on 16 vCPUs (AMD EPYC).", "r²SCAN single point with density of states (10 atoms, 147 k-points, 1,176-point k-mesh for the density of states): 15 s on 16 vCPUs (AMD EPYC).", "r²SCAN+SOC single point with density of states (10 atoms, 147 k-points, 1,176-point k-mesh for the density of states): 43 s on 16 vCPUs (AMD EPYC).", "Together these used 28 vCPU-minutes."]}}